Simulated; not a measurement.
{"formula": "Ca4Mg3Cu", "space_group": "P4/mmm", "property": "optical response and colour of a metal", "method": {"name": "r²SCAN", "program": "dft", "known_error": "In our tests on 21 metals, its reflectance near 633 nm missed the measured one by 4 percentage points in the median, but by 19 to 28 in copper, TiN and AuAl₂, and in an earlier test by 38 in VN."}, "notes": ["The spectrum is that of independent particles, without local fields or spin–orbit coupling. The free electrons' damping isn't calculated, but taken as 0.1 eV. The transitions between bands are smeared by 0.1 eV, and their lifetimes, which would smooth peaks and dips, are left out.", "A reflectance is a flat surface's at normal incidence, and the colour is that of its mirror reflection in daylight. They and ε are means over polarisations. The film is free-standing and has that mean ε, and the sunlight is AM1.5G. The sphere is far smaller than the wavelength, and a value for a range is a mean over photon energy. The dip is the lowest clear local minimum from 390 to 750 nm, and its place is only rough.", "The lowest plasmon is taken as the first energy at which ε₁ rises through zero with an ε₂ under 2, or under 5 if that zero is sharp. The strongest peak of energy loss can lie far higher. Over 8 eV ε₁ often grazes zero, so the plasmon can be many eV wide, and another zero could have counted. Its energy hasn't been tested against measurement."], "structure": {"cell": {"a": 3.707, "c": 16.775}, "sites": [["Ca", "2g", 0, 0, 0.1323], ["Ca", "2g", 0, 0, 0.3992], ["Mg", "1c", 0.5, 0.5, 0], ["Mg", "2h", 0.5, 0.5, 0.2643], ["Cu", "1d", 0.5, 0.5, 0.5]], "relaxed_in": "r²SCAN", "starting_structure": "a calculated one from the Alexandria database"}, "values": {"unscreened_plasma_energy_of_free_electrons_eV": 5.18, "least_unscreened_plasma_energy_over_polarisations_eV": 5.0, "polarisation_of_plasmon_and_onset": "none, as they are those of the mean ε", "lowest_plasmon_eV": 9.89, "interband_onset_eV": null, "reflectance_percent": {"450 nm": 57, "550 nm": 55, "633 nm": 62, "650 nm": 63}, "permittivity_at_633_nm": {"ε1": -6.6, "ε2": 7.4}, "dip_in_reflectance": {"wavelength_nm": 520, "reflectance_percent": 55}, "interband_ε2": {"0.5 eV": 33, "0.75 eV": 8.7, "1 eV": 5.3, "1.25 eV": 10, "1.5 eV": 7.9, "2 eV": 7.0, "3 eV": 5.2, "5 eV": 2.7}, "plasmonic_quality_−ε1/ε2_at_633_nm": 0.89, "colour_CIELAB": {"L*": 80, "a*": 4, "b*": 0, "C*": 4}, "sunlight_absorbed_by_an_opaque_piece_percent": 29, "daylight_through_a_10_nm_film_percent": 46, "width_of_hyperbolic_range_eV": 0.0, "absorption_of_a_small_sphere_in_water_um2_per_um3": {"400 to 700 nm": 36, "700 to 1350 nm": 6.5}, "mean_interband_ε2_from_800_to_2500_nm": 10}, "ground_state": {"method": "r²SCAN", "program": "dft", "energy_above_hull_meV_per_atom": 66, "magnetic_order": "none"}, "notes_on_the_results": {"notes": ["The free electrons' plasma energy is 5.18 eV (5.3 across c and 5.0 along c). With the transitions between bands, the lowest plasmon lies at 9.89 eV, where the mean ε₁ rises through zero and ε₂, with the free electrons' part, is 0.23.", "Up to 8 eV, the mean ε₂ of the transitions between bands has a local peak of 10 at 1.3 eV. It is already over 1 at 0.3 eV, the lowest energy that is looked at, so no onset is given. A clear window, in which it stays under 1 just above the plasmon, is looked for only where the plasmon lies under 5 eV.", "At 633 nm, depending on the polarisation, it reflects 63% across c and 60% along c, a contrast of 3 points.", "Between 0.5 and 5 eV, a small sphere of it in water absorbs with its most prominent peak at 4.45 eV, where its cross-section for each volume is 134 μm² per μm³ and ε is −2.2 + 2.5i for the polarisation that absorbs most. The sphere's plasmon needs ε₁ near −3.5 and a small ε₂."]}, "run_times": {"this_property": ["r²SCAN single point with independent-particle optics (8 atoms, 288 k-points, 130 bands, k·p interpolation between the k-points): 77 s on 4 vCPUs (AMD EPYC)."]}}